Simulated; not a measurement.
{"formula": "NiHg", "space_group": "Pm-3m", "property": "orbital make-up of the electronic states", "method": {"name": "r²SCAN, with Löwdin's projections of the states", "program": "our DFT code", "known_error": "In our tests on 61 crystals, our DFT code and VASP agreed within 0.05 eV on a centre and 1 point on a share nine times in ten, but another choice of orbitals often changes a share by 10 to 60% of itself, and typically moves a centre by 0.1 eV, or by 0.3 for an early metal's d and 0.7 for a metal's p."}, "notes": ["Our DFT code projects the states on free atoms' orbitals, made orthogonal by Löwdin's method, and our own script averages over energy, so counts and shares are approximate.", "A shell's centre is the mean energy of the middle 80% of its filled states, over all its element's atoms, and its marks are the means around their 10% and 90% points. Its count includes its share of the bonds, so a formally empty shell has one too.", "Energies are from the Fermi level, and states are counted down to −12 eV, or −17 for Hg 5d. A shell may have gaps between its marks, so its centre is a mean and needn't be a level. Weight in a distant band can pull a mark far out, and the centre too.", "Densities of states are of both spins, and are converged to about 5%, except beside narrow peaks and in dips. Those at the Fermi level are averaged over about 0.1 eV, so beside a steep edge they take in its tail.", "The rest of the states lies in shells that aren't named, such as most elements' outer s, or in no orbital, as between the atoms. Most metals' empty p shells aren't projected on, so their neighbours' counts and shares take in part of that weight.", "These states are calculated without spin–orbit coupling, which would split Hg 5d."], "structure": {"cell": {"a": 3.111}, "sites": [["Ni", "1a", 0, 0, 0], ["Hg", "1b", 0.5, 0.5, 0.5]], "relaxed_in": "r²SCAN", "starting_structure": "a calculated one from the Materials Project"}, "values": {"filled_shells": {"Ni 3d": {"electrons_per_atom": 9.1, "centre_eV": -1.3, "lower_mark_eV": -2.6, "upper_mark_eV": -0.7}, "Hg 5d": {"electrons_per_atom": 9.9, "centre_eV": -7.89, "lower_mark_eV": -8.7, "upper_mark_eV": -6.6}}, "states_at_the_fermi_level_per_eV_per_atom": 0.58, "mean_states_per_eV_per_atom_in_ranges_from_the_fermi_level": {"−1.5 to 0 eV": 2.07, "−0.3 to 0 eV": 0.71, "0 to 0.3 eV": 0.5, "0 to 1.5 eV": 0.37}, "shares_at_the_fermi_level_percent": {"Ni 3d": 66, "Hg 5d": 2, "the rest": 32}, "states_at_the_fermi_level_per_eV_per_atom_of_its_element": {"Ni 3d": 0.77, "Hg 5d": 0.025}}, "ground_state": {"method": "r²SCAN", "program": "our DFT code", "energy_above_hull_meV_per_atom": 234, "magnetic_order": "none"}, "notes_on_the_results": {"notes": ["Within 1.5 eV of the Fermi level the density of states, per eV and atom and averaged over about 0.1 eV, is highest (4.47) at −0.80 eV. It stays above half of that from −0.97 to −0.68 eV. Within 1.5 eV of the Fermi level it is lowest (0.26) at the upper end of that range.", "The remaining notes are on the crystal's structure and ground state.", "The crystal's relaxation began in space group P4/mmm with 2 atoms in the primitive cell, and ended within 0.03 Å of the higher symmetry of space group Pm-3m."]}, "run_times": {"this_property": ["Our DFT code, r²SCAN single point with density of states (2 atoms, 11×11×11 k-mesh, 21×21×21 k-mesh for the density of states): 5 s on 4 vCPUs (AMD EPYC)."]}}